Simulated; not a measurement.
{"formula": "Hf2N2Se", "space_group": "P6_3/mmc", "property": "phonon spectrum", "method": {"name": "harmonic phonons by finite displacements in r²SCAN", "program": "Our DFT code for the forces and phonopy 4.13 for the interpolation, with our own scripts for the force constants and sums", "known_error": "In our tests of r²SCAN on insulators without moments, the highest optical frequency at Γ, without any longitudinal shift, was typically 1.3% from the measured one (91 crystals) and the entropy at 298 K 1.2% (62), with nine in ten within about 6 and 4%, but one soft polar mode was 30% too low."}, "notes": ["The force constants are from frozen waves at 8 distinct wavevectors, on a superlattice that is at least 12 Å across.", "The LO–TO splitting is from Born charges and ε∞ found by perturbation theory in our DFT code with r²SCAN.", "The optical frequencies at Γ are without the shift of the longitudinal modes.", "The sums over the modes are given whether or not the crystal survives to each temperature, and leave out anharmonicity and thermal expansion.", "An instability between the calculated wavevectors could be missed, as could a weak one to a uniform strain.", "The Debye temperature is that of a Debye spectrum with the same mean frequency, and can lie far from the usual one, which rests on the sound waves.", "The dispersion's lines are in the reciprocal axes of the conventional cell, and run from Γ up to the wave that doubles the primitive cell. A point with * is interpolated, which is least sure for the lowest branches, and can make a real mode imaginary. At ζ = 0 the longitudinal modes have their shift for that direction.", "The values leave out spin–orbit coupling."], "values": {"has_imaginary_modes": false, "highest_frequency_cm-1": 699, "optical_frequencies_at_gamma_cm-1": [51, 51, 101, 101, 105, 119, 119, 146, 146, 150, 151, 151, 162, 200, 239, 506, 506, 506, 506, 513, 592, 592, 593, 593, 594, 596, 645], "highest_longitudinal_frequency_at_gamma_cm-1": 665, "frequencies_at_zone_boundary_cm-1": {"A": [34, 34, 34, 34, 64, 64, 111, 111, 111, 111, 149, 149, 149, 149, 179, 179, 234, 234, 506, 506, 506, 506, 593, 593, 593, 593, 595, 595, 644, 644], "M": [96, 104, 104, 121, 129, 130, 137, 146, 150, 159, 160, 164, 185, 189, 205, 207, 212, 232, 421, 424, 449, 456, 486, 490, 593, 595, 652, 666, 698, 699], "L": [100, 100, 112, 112, 129, 129, 141, 141, 156, 156, 162, 162, 185, 185, 206, 206, 223, 223, 422, 422, 452, 452, 488, 488, 594, 594, 659, 659, 698, 698]}, "dispersion_cm-1": {"(ζ, 0, 0)": {"ζ = 0": [0, 0, 0, 51, 51, 101, 101, 105, 119, 119, 146, 151, 151, 151, 161, 162, 200, 239, 506, 506, 506, 513, 592, 592, 593, 593, 594, 596, 645, 665], "ζ = 1/4*": [64, 71, 79, 90, 106, 120, 127, 133, 152, 155, 160, 162, 163, 164, 168, 184, 187, 200, 465, 468, 473, 476, 514, 547, 592, 593, 629, 661, 662, 696], "ζ = 1/2": [96, 104, 104, 121, 129, 130, 137, 146, 150, 159, 160, 164, 185, 189, 205, 207, 212, 232, 421, 424, 449, 456, 486, 490, 593, 595, 652, 666, 698, 699]}, "(ζ, ζ, 0)": {"ζ = 0": [0, 0, 0, 51, 51, 101, 101, 105, 119, 119, 146, 151, 151, 151, 161, 162, 200, 239, 506, 506, 506, 513, 592, 592, 593, 593, 594, 596, 645, 665], "ζ = 1/3": [112, 118, 118, 118, 118, 161, 162, 167, 173, 174, 174, 176, 176, 184, 201, 201, 205, 205, 393, 400, 460, 460, 462, 462, 612, 616, 672, 672, 681, 681], "ζ = 1/2": [96, 104, 104, 121, 129, 130, 137, 146, 150, 159, 160, 164, 185, 189, 205, 207, 212, 232, 421, 424, 449, 456, 486, 490, 593, 595, 652, 666, 698, 699]}, "(0, 0, ζ)": {"ζ = 0": [0, 0, 0, 51, 51, 101, 101, 105, 119, 119, 146, 146, 151, 151, 151, 200, 226, 239, 506, 506, 506, 506, 592, 592, 593, 593, 594, 596, 643, 645], "ζ = 1/4*": [17, 17, 33, 46, 46, 91, 104, 104, 116, 116, 147, 147, 150, 150, 161, 194, 229, 238, 506, 506, 506, 506, 593, 593, 593, 593, 594, 596, 643, 644], "ζ = 1/2": [34, 34, 34, 34, 64, 64, 111, 111, 111, 111, 149, 149, 149, 149, 179, 179, 234, 234, 506, 506, 506, 506, 593, 593, 593, 593, 595, 595, 644, 644]}}, "density_of_states": {"bin_width_cm-1": 40, "percent_of_modes": [0, 3, 12, 17, 20, 7, 0, 0, 0, 0, 4, 8, 6, 2, 6, 3, 7, 5]}, "mean_frequency_cm-1": 312, "mean_frequency_by_element_cm-1": {"Hf": 151, "N": 547, "Se": 164}, "debye_temperature_of_the_mean_frequency_K": 598, "widest_gap_cm-1": 154, "branch_groups": [{"branches": 18, "range_cm-1": [0, 239], "kinetic_energy_percent": {"Hf": 65, "Se": 33}}, {"branches": 12, "range_cm-1": [393, 699], "kinetic_energy_percent": {"N": 97}}], "zero_point_energy_meV_per_atom": 58.0, "vibrational_free_energy_meV_per_atom": {"50 K": 58, "100 K": 55, "200 K": 43, "298 K": 22, "600 K": -79, "1000 K": -269}, "vibrational_entropy_J_per_K_mol_atoms": {"50 K": 1.8, "100 K": 7.1, "200 K": 16.6, "298 K": 23.9, "600 K": 39.2, "1000 K": 51.5}, "isochoric_heat_capacity_J_per_K_mol_atoms": {"50 K": 4.5, "100 K": 10.7, "200 K": 16.7, "298 K": 20.0, "600 K": 23.4, "1000 K": 24.4}, "isochoric_specific_heat_at_298_K_J_per_g_K": 0.215, "mean_on_site_force_constant_N_per_m": {"Hf": 295, "N": 259, "Se": 134}, "rms_displacement_along_one_axis_at_298_K_Å": {"Hf": 0.057, "N": 0.067, "Se": 0.067}, "rms_displacement_along_one_axis_at_0_K_Å": {"Hf": 0.027, "N": 0.05, "Se": 0.037}, "rms_displacement_by_axis_at_298_K_Å": {"Hf": {"c": 0.059, "perpendicular to c": 0.057}, "N": {"c": 0.066, "perpendicular to c": 0.068}, "Se": {"c": 0.066, "perpendicular to c": 0.067}}}, "structure": {"cell": {"a": 3.616, "c": 13.185}, "sites": [["Hf", "4f", "1/3", "2/3", 0.0981], ["N", "4f", "1/3", "2/3", 0.5659], ["Se", "2b", 0, 0, 0.25]], "relaxed_in": "r²SCAN", "starting_structure": "a calculated one from the Open Quantum Materials Database"}, "ground_state": {"method": "r²SCAN", "program": "our DFT code", "energy_above_hull_meV_per_atom": 0, "magnetic_order": "none"}, "notes_on_the_results": {"notes": ["The zone's boundary is listed only where a wave doubles the cell. The softest mode there has 82% of its kinetic energy on Hf and 11% on Se, and moves the atoms mostly perpendicular to c.", "The remaining notes are on the crystal's structure and ground state.", "An estimate puts this formula's other structure higher. It rests on a stored DFT result in VASP's r²SCAN+rVV10, shifted by a fit to the scale of our DFT code's r²SCAN. Only the shift depends on a structure that a learned potential relaxed.", "At its size, the gap in r²SCAN is typically 20 to 40% too narrow, by our tests, and can be under half the real one."]}, "run_times": {"this_property": ["Our DFT code, r²SCAN single point (10 atoms, 432 k-points): 14 s on 4 vCPUs (Intel Xeon).", "Our DFT code, r²SCAN single point, 34 runs: from 13 s (10 atoms, 432 k-points) to 5.5 min (60 atoms, 72 k-points) on 16 vCPUs, summing to 60 min.", "Our DFT code, r²SCAN DFPT permittivity and Born charges with their ground state (10 atoms, 128 k-points, further k-points of its own for the field's response): 15 s on 16 vCPUs (AMD EPYC).", "phonopy, phonon spectrum and thermal properties from given force constants (10 atoms): 3 s on 4 vCPUs (AMD EPYC).", "phonopy, phonon density of states from given force constants (10 atoms): 2 s on 4 vCPUs (AMD EPYC).", "phonopy, phonon dispersion from given force constants (10 atoms): 2 s on 4 vCPUs (AMD EPYC).", "Together these used 16 vCPU-hours."]}}